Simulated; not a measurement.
{"formula": "Sr3In(BO3)3", "space_group": "R-3", "property": "spin–orbit splittings at the band edges", "method": {"name": "r²SCAN with spin–orbit coupling", "program": "dft", "known_error": "In our tests on 11 semiconductors with no atom heavier than tellurium, r²SCAN's split-off energies were typically 5% under the measured ones (in Carrier and Wei, arXiv:cond-mat/0403409), while its gaps are usually too narrow, and its spin splittings have had only one test against measurement (Sakano et al., arXiv:1205.3005)."}, "notes": ["The bands, and so the gap, were made self-consistent with spin–orbit coupling, with no atom moved.", "The crystal has an inversion, which with time reversal keeps every level twofold, so no band's spins are split.", "Coordinates of k are in the reciprocal axes of the conventional cell.", "The remaining notes are on the crystal's structure and ground state.", "The gap in r²SCAN is typically 20 to 30% too narrow, by our tests."], "values": {"r²SCAN_gap_without_the_coupling_eV": 4.51, "r²SCAN_gap_with_the_coupling_eV": 4.51, "valence_top_at": "near k = (0.33, 0.42, 0.42)", "conduction_bottom_at": "Γ", "valence_spin_splitting_meV": 0, "valence_spin_splitting_coefficient_α_eV_Å": 0, "conduction_spin_splitting_meV": 0, "conduction_spin_splitting_coefficient_α_eV_Å": 0}, "structure": {"cell": {"a": 12.188, "c": 9.195}, "sites": [["Sr", "18f", 0.0398, 0.4696, 0.3071], ["In", "3a", 0, 0, 0], ["In", "3b", 0, 0, 0.5], ["B", "18f", 0.0566, 0.1944, 0.2348], ["O", "18f", 0.0055, 0.2634, 0.1825], ["O", "18f", 0.0327, 0.8768, 0.1457], ["O", "18f", 0.0518, 0.1711, 0.383]], "relaxed_in": "r²SCAN", "starting_structure": "a calculated one from the Materials Cloud three-dimensional crystals database, as copied in the data set Massive Atomic Diversity"}, "ground_state": {"method": "r²SCAN", "program": "dft", "energy_above_hull_meV_per_atom": 0, "magnetic_order": "none"}, "notes_on_the_results": {"notes": ["Without the coupling, neither edge is a threefold level that lies clear of the other bands, so no split-off energy is given."]}, "run_times": {"this_property": ["r²SCAN+SOC single point with band energies (32 atoms, 3×3×3 k-mesh, with a search for the band edges over many further k-points): 18 s on 16 vCPUs (AMD EPYC)."]}}